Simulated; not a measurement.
{"formula": "MgMn2F6", "space_group": "R-3", "property": "refractive index and optical absorption", "method": {"name": "r²SCAN+U by independent particles, moved to HSE06's gap, without excitons, local fields, phonons or spin–orbit coupling", "program": "dft", "known_error": "We have no test on magnets, and in our tests on 54 other crystals with direct gaps over 1.2 eV, it missed the refractive index measured below the gap by 3% on average."}, "notes": ["In a magnet one shift for all transitions is crude, and those within an ion's own shell, which colour many such crystals, are missing.", "The onsets share the error of HSE06's gap. We have no test on such salts of divalent manganese, and in our tests on ten ionic halides without moments, to which it gave 4 to 6 eV, HSE06 was 1.1 to 2.6 eV narrower than the measured band gap.", "The remaining notes are on the crystal's structure and ground state.", "In our tests on five chlorides and bromides, the gap in r²SCAN with a U was up to 1.5 eV too narrow. We have tested no fluoride, whose gap may be several eV too narrow.", "r²SCAN+U can choose the wrong magnetic order, or give one to a crystal that really has none."], "caution": "The crystal's structure or ground state is in some doubt; see the notes after the results.", "structure": {"cell": {"a": 5.583, "c": 15.04}, "sites": [["Mg", "3a", 0, 0, 0], ["Mn", "6c", 0, 0, 0.1958], ["F", "18f", 0.0416, 0.4226, 0.5813]], "relaxed_in": "r²SCAN+U (U = 1.7 eV on Mn)", "starting_structure": "a calculated one from the Alexandria database"}, "values": {"refractive_index_at_long_wavelengths": 1.39, "electronic_permittivity": 1.92, "refractive_index_at_589_nm": 1.39, "birefringence_at_long_wavelengths": 0.001, "birefringence_at_589_nm": 0.001, "abbe_number": 82, "onset_of_direct_absorption_at_1_per_μm_eV": 6.32, "onset_above_band_gap_eV": 1.29, "onset_of_direct_absorption_at_10_per_μm_eV": 9.1, "direct_absorption_at_589_nm_per_μm": 0, "efficiency_of_an_ideal_solar_cell_0.5_μm_thick_by_direct_absorption_percent": 0.0}, "ground_state": {"method": "r²SCAN+U", "program": "dft", "energy_above_hull_meV_per_atom": 99, "magnetic_order": "ferromagnetic", "kind_of_order_is_decided_in_this_method": false}, "notes_on_the_results": {"notes": ["Every transition is moved up by 1.21 eV, which makes the least direct gap 5.10 eV, as in HSE06. The band gap in HSE06 is 5.03 eV, and without phonons nothing is absorbed between the two.", "The transition across r²SCAN+U's least direct gap, at Γ, is forbidden or nearly so: its Kane energy 2|p|²/m is under 0.01 eV. No transition at that point up to 3.0 eV higher has a mean Kane energy of 1 eV.", "Direct absorption that is under 1 per μm, but can still matter in a thick piece, begins at the least direct gap of 5.10 eV.", "Some polarisation reaches 1 per μm at 6.16 eV, and at 6.37 eV all of them do, a spread of 0.21 eV. By axis, it is first reached at 6.16 eV across c and 6.37 eV along c.", "Up to 12 eV, the mean ε₂, smoothed by 0.1 eV, has a peak of 1.8 at 10.9 eV.", "The remaining notes are on the crystal's structure and ground state.", "Another structure of this formula, one built by analogy with a form of ZnMn₂F₆, in space group P4_2/mnm, lies 93 meV per atom below the crystal.", "The magnetic order is undecided, since the lowest states are too close to rank with confidence.", "The gap depends on the order: in r²SCAN+U and on the same k-points, another state, with opposed spins and no net moment, has a gap that is 0.31 eV wider."]}, "run_times": {"this_property": ["HSE06 single point with band energies (9 atoms, 50 k-points, bands at 3 k-points, spin-polarised): 18 s on 16 vCPUs (AMD EPYC).", "r²SCAN+U single point with independent-particle optics (9 atoms, 8×8×8 k-mesh, 85 bands, k·p interpolation between the k-points, spin-polarised): 23 s on 16 vCPUs (AMD EPYC).", "r²SCAN+U single point with independent-particle optics (9 atoms, 8×8×8 k-mesh, 1 k-point for the optics, 27 empty bands, spin-polarised): 25 s on 16 vCPUs (Intel Xeon).", "Together these used 18 vCPU-minutes."]}}